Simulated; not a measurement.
{"formula": "Hf3Mn4P4", "space_group": "Immm", "property": "magnetic ground state among collinear orders", "method": {"name": "r²SCAN", "program": "dft", "known_error": "On metals of V to Ni other than oxides and halides in our tests, it told rightly whether a magnet has a net moment or is an antiferromagnet in 82 of 96, made strong magnets' net moments 14% too large on average, and gave moments to 13 of 22 that have no magnetic order. Its competing phases and elements may have used any of our builds. Put on one zero, their energies agreed within 0.13 meV per atom in nine of ten, but about one magnetic run in fifty ended in another state."}, "notes": ["The moments are spins alone, and a site's is that within a sphere whose radius is about 0.4 of its atom's shortest bond.", "The values with spin–orbit coupling rest on a further run, with no atom moved and the spins started along c. All the others leave it out.", "Plain r²SCAN's moments in the antiferromagnetic metals that we tested were about right where the measured ones are large, but 1 to 2 μB too high where those are about 2 μB or less. Plain r²SCAN also gives moments, small or large, to many metals that have no magnetic order."], "caution": "Some of these results are doubtful; see the notes after them.", "values": {"magnetic_order": "antiferromagnetic", "kind_of_order_is_decided_in_this_method": true, "net_moment_μB_per_formula_unit": 0.0, "site_moments_μB": {"Mn": [2.51, -2.51]}, "with_spin_orbit": {"sizes_of_spin_moments_μB": {"Mn": 2.51}}, "without_it_on_the_same_k_points": {"sizes_of_spin_moments_μB": {"Mn": 2.51}}, "list_of_orders": [{"order": "the ground state's order (spins opposed in none of the Mn–Mn pairs at 2.67 Å, all at 2.74 Å and all at 4.47 Å)", "energy_meV_per_magnetic_atom": -24}, {"order": "parallel spins", "energy_meV_per_magnetic_atom": 0}, {"order": "spins opposed in none of the Mn–Mn pairs at 2.67 Å, none at 2.74 Å and all at 4.47 Å", "energy_meV_per_magnetic_atom": 17.6}, {"order": "spins opposed in half of the Mn–Mn pairs at 2.67 Å, half at 2.74 Å and half at 4.47 Å", "energy_meV_per_magnetic_atom": 22}, {"order": "spins opposed in all of the Mn–Mn pairs at 2.67 Å, all at 2.74 Å and all at 4.47 Å", "energy_meV_per_magnetic_atom": 74}]}, "structure": {"cell": {"a": 3.554, "b": 6.964, "c": 12.63}, "sites": [["Hf", "2a", 0, 0, 0], ["Hf", "4j", 0.5, 0, 0.3824], ["Mn", "8l", 0, 0.3029, 0.3248], ["P", "4h", 0, 0.2085, 0.5], ["P", "4i", 0, 0, 0.2236]], "relaxed_in": "r²SCAN", "starting_structure": "a calculated one from the Alexandria database"}, "ground_state": {"method": "r²SCAN", "program": "dft", "energy_above_hull_meV_per_atom": 76}, "notes_on_the_results": {"notes": ["By their coarse meshes of k-points, the list's energies can be several meV off.", "Spins are parallel out to 2.70 Å, and opposed in all of the Mn–Mn pairs at 2.75 Å and in none at 3.55 Å.", "This is the lowest state found from 23 collinear starts. The list's distances and energies, per Mn, are from rougher runs with fewer k-points, on the structure relaxed from parallel spins. With the two compared states relaxed and with the full k-points, this state lies 30 meV per Mn below parallel spins. The list leaves out further states, from +23 up."]}}